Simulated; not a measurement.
{"formula": "MgMnP2O7", "space_group": "P-1", "property": "band gap", "method": {"name": "HSE06, without phonons or spin–orbit coupling", "program": "dft"}, "notes": ["Whether the gap is direct is judged in the zone of the magnetic cell, which is twice as large as the crystal's primitive cell and folds its bands.", "Excitations within a partly filled d shell can absorb light far below this gap.", "The remaining notes are on the crystal's structure and ground state.", "r²SCAN+U can choose the wrong magnetic order, or give one to a crystal that really has none."], "structure": {"cell": {"a": 6.266, "b": 6.639, "c": 6.914, "alpha": 78.69, "beta": 63.72, "gamma": 80.48}, "sites": [["Mg", "2i", 0.2, 0.16, 0.3731], ["Mn", "2i", 0.3919, 0.3124, 0.723], ["P", "2i", 0.1413, 0.6336, 0.1965], ["P", "2i", 0.2617, 0.8255, 0.7443], ["O", "2i", 0.0866, 0.7574, 0.9916], ["O", "2i", 0.0961, 0.927, 0.6386], ["O", "2i", 0.1097, 0.3405, 0.6188], ["O", "2i", 0.2221, 0.4129, 0.1513], ["O", "2i", 0.3162, 0.7509, 0.2134], ["O", "2i", 0.4054, 0.6353, 0.6445], ["O", "2i", 0.4355, 0.9689, 0.7343]], "relaxed_in": "r²SCAN+U (U = 1.7 eV on Mn)", "starting_structure": "a calculated one from the Materials Project"}, "values": {"band_gap_eV": 5.25, "gap_type": "direct", "least_direct_gap_eV": 5.25, "sizes_of_the_largest_moments_within_atomic_spheres_μB": {"Mn": 4.14}}, "ground_state": {"method": "r²SCAN+U", "program": "dft", "energy_above_hull_meV_per_atom": 40, "band_gap_eV": 4.2, "magnetic_order": "antiferromagnetic"}, "notes_on_the_results": {"notes": ["The remaining notes are on the crystal's structure and ground state.", "The crystal lies 40 meV per atom above another structure of this formula, one from the Materials Project in space group C2."], "on_the_method": {"known_error": "We have no test on such salts of divalent manganese, and in our tests on ten ionic halides without moments, to which it gave 4 to 6 eV, HSE06 was 1.1 to 2.6 eV narrower than the measured band gap."}}, "run_times": {"this_property": ["HSE06 single point with band energies (44 atoms, 12 k-points, bands at 7 k-points, spin-polarised): 75 s on 16 vCPUs (AMD EPYC)."]}}